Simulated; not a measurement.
{"property": "core-level binding energies and their shifts (XPS)", "surface": "α-cristobalite SiO₂(101) with 4.9 single silanols per nm²", "species": "What this step leaves on the surface.", "step": "Next cycle's ligand exchange, on α-cristobalite SiO₂(101) with 4.9 single silanols per nm²: first ZnMe₂ binds at O–H and loses Me as CH₄; then H₂O replaces the grafted group's Me with OH, releasing CH₄; and in this step Hf(NMe₂)₄ binds at the grafted group's O–H and loses NMe₂ as HNMe₂", "equation": "Zn–O–H* + Hf(NMe₂)₄ → Zn–O–Hf(NMe₂)₃* + HNMe₂", "notation": "A star marks what is bound to the surface. The atoms before a grafted atom count the surface's hydrogens that its ligands have taken, and it may be bonded to more. Me is methyl and NMe₂ is dimethylamido.", "molecules": ["ZnMe₂, dimethylzinc", "H₂O, water", "Hf(NMe₂)₄, tetrakis(dimethylamido)hafnium (TDMAH)", "HNMe₂, dimethylamine"], "structure_from": "r²SCAN+rVV10 in our DFT code relaxed it, after a search with a learned potential. Nothing here shows that the step occurs, and the product may have lower forms.", "series": ["Core levels after a step on α-cristobalite SiO₂(101) with 4.9 single silanols per nm²: first ZnMe₂ binds at O–H and loses Me as CH₄; then H₂O replaces the grafted group's Me with OH, releasing CH₄; and in this step M(NMe₂)₄ binds at the grafted group's O–H and loses NMe₂ as HNMe₂, changing the central atom M", "Core levels after a step on α-cristobalite SiO₂(101) with 4.9 single silanols per nm²: first ZnMe₂ binds at O–H and loses Me as CH₄; then H₂O replaces the grafted group's Me with OH, releasing CH₄; and in this step HfL₄ binds at the grafted group's O–H and loses L as HL, changing the ligand L", "Core levels after a step on α-cristobalite SiO₂(101) with 4.9 single silanols per nm², at a grafted M–OH: Hf(NMe₂)₄ binds at O–H and loses NMe₂ as HNMe₂, changing the hydroxide or amide that is grafted beneath"], "slab": "The slab was cut from the bulk crystal, with two sheets of tetrahedra. Its lowest layers are held at the bulk's places, and their cut bonds are capped with H. Its top was annealed with the learned potential PET-MAD-S 1.6, and r²SCAN+rVV10 then chose among several forms. Here its cell has 65 O, 32 Si, 33 H, Zn, Hf, 6 C and 3 N in all, on 1.63 nm², which makes 0.61 of the added species per nm².", "definition": "A binding energy is the energy that takes one electron out of that atom's core shell, with the other electrons relaxed and the nuclei held, as in the main line of an X-ray photoelectron spectrum (XPS). It counts from the clean face's vacuum level, with the substrate's own lines held where they are on the clean face, as spectra are aligned in practice. A measured spectrum counts from the sample's Fermi level, and so lies several eV lower, so it's the distances between the lines here, the substrate's included, that compare with one. A shift is this line less the other, so that a positive one is a higher binding energy. Its initial-state part is the change in the depth of the shell's Kohn–Sham level without a hole, and its final-state part is the rest, which is negative where the hole is better screened. Satellites, multiplets and vibrations are left out.", "method": "Plane-wave PAW DFT in VASP 6.6.1, in r²SCAN, HSE06 and PBEsol, all on that one structure, with a cutoff of 450 eV, real-space projectors, Gaussian smearing of 0.05 eV, the Γ point, and the Coulomb kernel cut off across the vacuum. The PAW files are O, Si_GW, H, Zn, Hf_sv_GW, C and N_GW. Each energy is the difference of two self-consistent total energies, with and without the hole (ΔSCF). The hole is spherical and has no spin, and the rest of the core is frozen. The runs have no spin. The electron leaves the slab. Our own classical correction turns the thin slab, with a hole in every cell, into a thick solid with one hole. It treats the hole as a charge in a layered dielectric (after Komsa and Pasquarello, Phys. Rev. Lett. 110, 095505, 2013), whose permittivity is the slab's own answer to a field in r²SCAN. With a hole the bands' fillings are held, with few or no empty bands, so VASP's warnings of too few bands and of their order are expected. The energy is minimised until a step gains under 3 meV, or for at most 16 steps (twice, if those still gain over 30), in PBEsol from the ground state's orbitals, and then in each other functional from the last one's. That aims at the state which grows out of the ground state, though where the hole pulls an empty level down, electrons can drift into it. Charges are Bader's, from critic2, and count the hole's own. They're only a rough guide to a shift, since a hole makes its atom's basin swell, and the border between two atoms of one element moves easily. So a species' gain of Bader electrons overstates what the hole draws from the slab, most of all where its atom is bonded to the surface. A bond here is a distance within about 0.4 Å of the sum of two covalent radii.", "scale": "The calculation gives only differences, so each functional is made to match one measured line of each element, which no shift depends on: Hf 4f7/2 at 14.2 eV from the Fermi level in hafnium (as given by the X-Ray Data Booklet), with HSE06 made to match r²SCAN on HfCl4 gas instead; Zn 2p3/2 at 1021.8 eV from the Fermi level in zinc (as given by the X-Ray Data Booklet), with HSE06 made to match r²SCAN on ZnMe2 gas instead; O 1s at 539.9 eV in H2O gas (as given by Ozaki et al., 2016); N 1s at 405.52 eV in NH3 gas (as given by Jana and Herbert, 2023); C 1s at 290.84 eV in CH4 gas (as given by Wang and Chong, 2025); Si 2p3/2 at 107.1 eV in SiH4 gas (our estimate from the 107.3 eV that Ozaki et al., 2016 give for Si 2p, which we take for the doublet's centre). ", "known_errors": "Our lab check was on OH, water and small molecules on oxides, half of them on TiO₂. r²SCAN missed 14 measured shifts between two lines of one element in one sample by 0.30 eV on average, or 11% of their mean size (HSE06 by 0.31 eV and PBEsol by 0.29 eV), and by 1.1 at most, and had the right sign in 14 of the 14 of 0.2 eV or more. It missed 4 distances between lines of unlike elements by 0.34 eV on average, or 0.16% (HSE06 by 0.26 eV and PBEsol by 0.53 eV), and by 0.5 at most. That met our own marks. It had no case like this one, with such a species on this sort of substrate, so these values' errors may be larger. A transition metal's own line in a compound is less sure: r²SCAN missed 6 measured shifts of Ti, Cr, Fe and Co between gases by 0.45 eV on average, or 18% (HSE06 by 0.30 eV). The scale of Hf and Zn is set in a metallic crystal, and carries over to other materials less well. On such scales r²SCAN's binding energies of gases were off from measurements by -0.1 to +0.1 eV for Sn, -1.2 to -0.3 eV for Ti, -1.1 to -0.3 eV for Cr, +0.3 to +0.4 eV for Fe and +0.2 to +0.9 eV for Co (at most 0.3%), and no other element was tested. A distance between such a line and another element's has that error too, and shifts between like compounds should be surer. On the molecules by which we chose the PAW files, r²SCAN's shifts differed on average from those of all-electron PySCF, whose whole core relaxes, by 0.04 eV for Hf (2%; 3 molecules; 0.25 eV in the final-state part alone), 0.14 eV for Zn (6%; 3 molecules; 0.29 eV in the final-state part alone), 0.03 eV for O (2%; 8 molecules; 0.05 eV in the final-state part alone), 0.04 eV for N (1%; 8 molecules; 0.02 eV in the final-state part alone), 0.05 eV for C (1%; 10 molecules; 0.03 eV in the final-state part alone) and 0.18 eV for Si (7%; 6 molecules; 0.11 eV in the final-state part alone). In tests on a few insulators and semiconductors, a line moved by 0.03 eV on average and 0.16 at most with the holes twice as far apart, at the same coverage (21 holes, in PBEsol); by 0.03 eV on average and 0.10 at most with a thicker slab (9 holes, in PBEsol); by 0.01 eV on average and 0.08 at most with a finer k-mesh (15 holes, in PBEsol); by 0.03 eV on average and 0.13 at most with a cutoff of 600 eV and exact projectors (9 holes, in r²SCAN). Between our thin slabs of one compound, the distance of the substrate's own lines from each other varies by up to about 0.4 eV (0.7 in SrTiO₃). No shift of a surface species from a free molecule was checked against measurements, and such a one also has the error of the face's vacuum level. The lines are for this coverage, and include the field of the species in the other cells. In three PBEsol tests outside metals, a quarter of the coverage moved a line by 0.14 to 0.37 eV, or 14 to 27% of the species' change to the vacuum level. A line also depends on its structure: bonds 0.02 Å shorter moved one molecule's Hf 4f by 0.22 eV.", "substrate": {"about": "Its own lines are of a hole on one atom near the clean slab's middle, which is only 4 Å under its outermost atoms, moved by their initial-state shifts to the mean of that element's atoms there.", "binding_energy_eV": {"Si 2p3/2": {"r²SCAN": 108.64, "HSE06": 108.69, "PBEsol": 108.4}, "O 1s": {"r²SCAN": 537.97, "HSE06": 537.95, "PBEsol": 537.94}}, "electronic_permittivity_in_the_slab's_middle_in_r²SCAN": 2.2, "change_of_the_vacuum_level_from_the_clean_face's_in_r²SCAN_eV": -0.65}, "lines": [{"line": "Hf 4f7/2", "atom": "Hf1", "which_is": "Hf in C6H19HfN3OZn, bonded to 3 N and O, and to 2 O of the surface", "atoms_like_it_with_itself": 1, "bond_lengths_ang": {"N": [2.04, 2.13, 2.25], "O": [2.09], "surface O": [2.24, 2.28]}, "height_over_the_clean_face's_outermost_heavy_atom_ang": 1.4, "binding_energy_eV": {"r²SCAN": 21.89, "HSE06": 21.92, "PBEsol": 21.52}, "shifts": [{"from": "free Hf(NMe2)4's Hf bonded to 4 N", "eV": {"r²SCAN": 1.69, "HSE06": 1.73, "PBEsol": 1.6}, "initial-state_part_in_r²SCAN_eV": 2.18, "final-state_part_in_r²SCAN_eV": -0.49}], "in_r²SCAN": {"bader_charge_without_and_with_the_hole_e": [2.54, 2.58], "species'_gain_of_bader_electrons_with_the_hole": 0.22, "correction_for_the_hole's_images_already_included_eV": 2.25}}, {"line": "Zn 2p3/2", "atom": "Zn2", "which_is": "Zn in C6H19HfN3OZn, bonded to N and O, and to 2 O of the surface", "atoms_like_it_with_itself": 1, "bond_lengths_ang": {"N": [1.96], "O": [2.05], "surface O": [1.83, 2.24]}, "height_over_the_clean_face's_outermost_heavy_atom_ang": 0.8, "binding_energy_eV": {"r²SCAN": 1027.69, "HSE06": 1027.81, "PBEsol": 1027.57}, "shifts": [{"from": "free ZnMe2's Zn bonded to 2 C", "eV": {"r²SCAN": -1.0, "HSE06": -0.88, "PBEsol": -1.09}, "initial-state_part_in_r²SCAN_eV": -0.22, "final-state_part_in_r²SCAN_eV": -0.78}], "in_r²SCAN": {"bader_charge_without_and_with_the_hole_e": [1.24, 1.8], "species'_gain_of_bader_electrons_with_the_hole": 0.18, "correction_for_the_hole's_images_already_included_eV": 2.18}}, {"line": "O 1s", "atom": "O3", "which_is": "O in C6H19HfN3OZn, bonded to H, Zn and Hf", "atoms_like_it_with_itself": 1, "bond_lengths_ang": {"H": [0.96], "Zn": [2.05], "Hf": [2.09]}, "hydrogen_bonds": ["donated to O, 2.22 Å from the H"], "height_over_the_clean_face's_outermost_heavy_atom_ang": 0.9, "binding_energy_eV": {"r²SCAN": 536.93, "HSE06": 536.91, "PBEsol": 536.93}, "shifts": [{"from": "the substrate's own line", "eV": {"r²SCAN": -1.04, "HSE06": -1.04, "PBEsol": -1.02}, "initial-state_part_in_r²SCAN_eV": -0.6, "final-state_part_in_r²SCAN_eV": -0.44}, {"from": "free H2O's O bonded to 2 H", "eV": {"r²SCAN": -2.97, "HSE06": -2.99, "PBEsol": -2.97}, "initial-state_part_in_r²SCAN_eV": -0.01, "final-state_part_in_r²SCAN_eV": -2.96}], "in_r²SCAN": {"bader_charge_without_and_with_the_hole_e": [-1.33, -0.82], "species'_gain_of_bader_electrons_with_the_hole": 0.14, "correction_for_the_hole's_images_already_included_eV": 2.18}}, {"line": "N 1s", "atom": "N4", "which_is": "N in C6H19HfN3OZn, bonded to 2 C and Hf", "atoms_like_it_with_itself": 2, "bond_lengths_ang": {"C": [1.45, 1.45], "Hf": [2.04]}, "height_over_the_clean_face's_outermost_heavy_atom_ang": 3.0, "binding_energy_eV": {"r²SCAN": 403.19, "HSE06": 403.22, "PBEsol": 403.37}, "shifts": [{"from": "free Hf(NMe2)4's N bonded to 2 C and Hf", "eV": {"r²SCAN": 0.23, "HSE06": 0.22, "PBEsol": 0.24}, "initial-state_part_in_r²SCAN_eV": 0.82, "final-state_part_in_r²SCAN_eV": -0.59}], "in_r²SCAN": {"bader_charge_without_and_with_the_hole_e": [-1.28, -1.19], "species'_gain_of_bader_electrons_with_the_hole": 0.14, "range_of_the_like_atoms'_initial-state_shifts_from_this_one_eV": [0.0, 0.33], "correction_for_the_hole's_images_already_included_eV": 2.32}}, {"line": "C 1s", "atom": "C5", "which_is": "C in C6H19HfN3OZn, bonded to 3 H and N", "atoms_like_it_with_itself": 6, "bond_lengths_ang": {"H": [1.09, 1.1, 1.1], "N": [1.47]}, "height_over_the_clean_face's_outermost_heavy_atom_ang": 2.5, "binding_energy_eV": {"r²SCAN": 291.01, "HSE06": 291.03, "PBEsol": 290.98}, "shifts": [{"from": "free Hf(NMe2)4's C bonded to 3 H and N (the mean of 8 such atoms, at 290.92 eV in r²SCAN, which lie from 290.85 to 290.98)", "eV": {"r²SCAN": 0.1, "HSE06": 0.09, "PBEsol": 0.09}, "initial-state_part_in_r²SCAN_eV": 0.7, "final-state_part_in_r²SCAN_eV": -0.6}], "in_r²SCAN": {"bader_charge_without_and_with_the_hole_e": [0.33, -0.76], "species'_gain_of_bader_electrons_with_the_hole": 0.09, "range_of_the_like_atoms'_initial-state_shifts_from_this_one_eV": [-0.16, 0.24], "correction_for_the_hole's_images_already_included_eV": 2.28}}, {"line": "N 1s", "atom": "N6", "which_is": "N in C6H19HfN3OZn, bonded to 2 C, Zn and Hf", "atoms_like_it_with_itself": 1, "bond_lengths_ang": {"C": [1.47, 1.47], "Zn": [1.96], "Hf": [2.25]}, "height_over_the_clean_face's_outermost_heavy_atom_ang": 2.3, "binding_energy_eV": {"r²SCAN": 404.23, "HSE06": 404.33, "PBEsol": 404.41}, "shifts": [{"from": "free Hf(NMe2)4's N bonded to 2 C and Hf", "eV": {"r²SCAN": 1.27, "HSE06": 1.33, "PBEsol": 1.28}, "initial-state_part_in_r²SCAN_eV": 1.87, "final-state_part_in_r²SCAN_eV": -0.6}], "in_r²SCAN": {"bader_charge_without_and_with_the_hole_e": [-1.26, -1.19], "species'_gain_of_bader_electrons_with_the_hole": 0.16, "correction_for_the_hole's_images_already_included_eV": 2.28}}, {"line": "O 1s", "atom": "O7", "which_is": "surface O bonded to Si, and to Zn and Hf of the species", "atoms_like_it_with_itself": 1, "bond_lengths_ang": {"Si": [1.61], "species Zn": [2.24], "species Hf": [2.24]}, "height_over_the_clean_face's_outermost_heavy_atom_ang": -0.3, "binding_energy_eV": {"r²SCAN": 536.45, "HSE06": 536.44, "PBEsol": 536.48}, "shifts": [{"from": "the substrate's own line", "eV": {"r²SCAN": -1.52, "HSE06": -1.51, "PBEsol": -1.46}, "initial-state_part_in_r²SCAN_eV": -0.66, "final-state_part_in_r²SCAN_eV": -0.86}], "in_r²SCAN": {"bader_charge_without_and_with_the_hole_e": [-1.53, -0.88], "correction_for_the_hole's_images_already_included_eV": 2.12}}, {"line": "O 1s", "atom": "O8", "which_is": "surface O bonded to H and Si, and to Hf of the species", "atoms_like_it_with_itself": 1, "bond_lengths_ang": {"H": [0.99], "Si": [1.68], "species Hf": [2.28]}, "hydrogen_bonds": ["donated to O, 1.81 Å from the H"], "height_over_the_clean_face's_outermost_heavy_atom_ang": 0.0, "binding_energy_eV": {"r²SCAN": 539.21, "HSE06": 539.24, "PBEsol": 539.09}, "shifts": [{"from": "the substrate's own line", "eV": {"r²SCAN": 1.24, "HSE06": 1.29, "PBEsol": 1.15}, "initial-state_part_in_r²SCAN_eV": 1.35, "final-state_part_in_r²SCAN_eV": -0.11}], "in_r²SCAN": {"bader_charge_without_and_with_the_hole_e": [-1.49, -0.92], "correction_for_the_hole's_images_already_included_eV": 2.12}}, {"line": "O 1s", "atom": "O9", "which_is": "surface O bonded to Si, and to Zn of the species", "atoms_like_it_with_itself": 1, "bond_lengths_ang": {"Si": [1.6], "species Zn": [1.83]}, "hydrogen_bonds": ["accepted from O, 2.05 Å from the H"], "height_over_the_clean_face's_outermost_heavy_atom_ang": -0.2, "binding_energy_eV": {"r²SCAN": 536.58, "HSE06": 536.55, "PBEsol": 536.66}, "shifts": [{"from": "the substrate's own line", "eV": {"r²SCAN": -1.4, "HSE06": -1.4, "PBEsol": -1.28}, "initial-state_part_in_r²SCAN_eV": -0.79, "final-state_part_in_r²SCAN_eV": -0.61}], "in_r²SCAN": {"bader_charge_without_and_with_the_hole_e": [-1.46, -0.83], "correction_for_the_hole's_images_already_included_eV": 2.1}}], "agreement_of_the_functionals": {"shifts_whose_sign_they_agree_on": 9, "shifts_whose_sign_they_disagree_on": 0, "other_shifts_within_0.1_eV_of_zero_in_one_or_more": 1, "their_mean_span": "0.08 eV, or 6% of the shifts' mean size"}, "clean_face's_top_atoms'_binding_energies_in_r²SCAN_eV": ["O bonded to H and Si, 0.3 Å deep: 538.52", "O bonded to 2 Si, 1.3 Å deep: 538.13", "O bonded to 2 Si, 1.9 Å deep: 538.04", "O bonded to 2 Si, 2.9 Å deep: 537.98"], "structure": {"about": "In Å, with z along the outward normal. The atoms with lines are numbered, and the rest of the species and the slab's nearest atoms follow.", "cell_ang": [[12.857, 0.0, 0.0], [-2.052, 12.692, 0.0], [0.0, 0.0, 24.0]], "atoms": ["Hf1 0.00 0.00 0.00", "Zn2 2.27 -1.54 -0.59", "O3 1.98 0.49 -0.45", "N4 0.05 1.20 1.65", "C5 -3.00 0.33 1.14", "N6 1.08 -1.73 0.96", "O7 0.29 -1.49 -1.65", "O8 -0.32 1.75 -1.42", "O9 3.80 -1.80 -1.56", "H 2.41 0.97 -1.16", "C 1.80 -1.46 2.21", "C 0.37 -3.01 1.06", "H 2.53 -2.25 2.43", "H 2.32 -0.50 2.16", "H 1.10 -1.42 3.06", "H -0.12 -3.25 0.12", "H -0.40 -2.96 1.85", "H 1.06 -3.82 1.32", "C 0.83 2.42 1.71", "C -0.48 0.87 2.95", "H 1.22 2.68 0.72", "H 1.69 2.31 2.39", "H 0.22 3.26 2.07", "H -1.01 -0.08 2.94", "H 0.32 0.81 3.70", "H -1.19 1.64 3.31", "C -2.70 -1.63 -0.18", "N -2.09 -0.35 0.20", "H -2.06 -2.17 -0.87", "H -2.87 -2.26 0.70", "H -3.68 -1.49 -0.66", "H -4.00 0.46 0.69", "H -3.14 -0.26 2.05", "H -2.61 1.31 1.41", "H -1.31 1.84 -1.46", "Si 4.05 -0.86 -2.84", "Si 0.15 -2.27 -3.05", "Si 0.24 2.47 -2.83", "H -2.73 0.66 -1.04", "H 4.08 -3.83 -1.62", "O 2.74 0.08 -3.17", "O -1.03 3.37 -3.22", "O -3.88 -2.88 -2.76", "O 4.26 -1.83 -4.12", "O 0.73 -1.32 -4.25", "O 0.53 1.29 -3.88", "O -1.35 -2.75 -3.42", "O 1.00 -3.66 -3.10", "O 5.30 0.17 -2.70", "O -3.04 1.37 -1.70", "O 1.54 3.40 -2.64", "Si -2.81 -2.15 -3.71", "O 4.16 -4.80 -1.69", "O -2.68 -0.56 -3.41", "O 6.36 -3.06 -3.14", "Si 1.54 0.07 -4.25", "Si 5.25 -3.08 -4.31", "Si -3.49 0.81 -3.17"]}, "run_times": ["the ground state of a slab in VASP, in PBEsol and then r²SCAN and then HSE06, with its answer to a field (141 atoms): 965 s on 16 vCPUs (AMD EPYC).", "a core hole of a slab in VASP, in PBEsol and then r²SCAN and then HSE06, 9 runs (141 atoms): 916 to 2,043 s each on 16 vCPUs (AMD EPYC, Intel Xeon)."]}